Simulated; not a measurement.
{"property": "capture of carriers at a defect's level", "host": "monoclinic HfO₂", "formula": "HfO2", "space_group": "P2_1/c", "defect": "N on a site of O next to S on a site of O", "symbol": "N_O–S_O", "level": "(+1/0)", "lies_on": "site 1 of O's 2 kinds (4 Hf at a mean 2.20 Å in the crystal) and site 2 of O's 2 kinds (3 Hf at a mean 2.08 Å in the crystal)", "method": "Every value is calculated by DFT, and not measured, in our plane-wave PAW DFT code. Each is under its method's name: the screened hybrid HSE06; DD-r²SCAN, which is r²SCAN with a share of 1/ε∞ = 0.22 of unscreened exact exchange; the middle-range hybrid HISS; or plain r²SCAN, whose gap is too narrow. The cell has 144 sites, on r²SCAN's lattice, with one mean-value k-point and smooth cutoffs centred on 510 eV (HSE06 and HISS) and 540 eV (DD-r²SCAN and r²SCAN). Each charge's start came from a search of many sites, shapes and spins in r²SCAN and HSE06, on an earlier build. HSE06 relaxed those starts. To find two states that a downhill path joins, one charge's structure is then given the other charge and relaxed. Each method relaxed both states at those spins, and followed each along the line through the minima, with closed shells kept unpolarised. Lower electronic states were searched for at both minima's structures, and not at the other points. The points take a looser SCF tolerance than the default, which moved a test's energy by under 0.2 meV. Where the carrier leaves its orbital on the defect, the difference of the two curves is extended as a straight line. Levels have Kumagai and Oba's correction (Phys. Rev. B 89, 195205), and count from that method's own band edges. The ions beyond the cell are added, as a second vibration that a point charge displaces, to the relaxation energies, Huang–Rhys factors, light, barriers and cross-sections. Cross-sections follow Alkauskas, Yan and Van de Walle (Phys. Rev. B 90, 075202), on each method's anharmonic curves. All take HSE06's electron–phonon coupling with the bands within 26 meV of the edge, uncorrected for the cell's charge, and a point charge's Sommerfeld factor at HSE06's harmonic mean mass. That analysis is by our own code. There is no spin–orbit coupling, dispersion term, vibrational entropy or narrowing of the gap by vibrations.", "lab_check": {"result": "This kind missed most of the marks that were set before it was compared with measurements. Only its levels passed. The figures are HSE06's, mostly for Si, Ge and GaN, and no gate oxide or silicon nitride was checked.", "levels": "Passed in HSE06 and DD-r²SCAN, and missed in the other two. 55 of 57 were found, and missed by 0.13 eV on average (10% of the gap), and by up to 0.67. DD-r²SCAN's missed by 0.13, HISS's by 0.18 and r²SCAN's by 0.28. Differences within a host missed by 0.14 eV, which is 90% of their mean size, though those over 0.2 eV had the right sign in 93% of pairs. The only three in oxides (Ga₂O₃ and ZnO) were all about 0.4 eV too shallow (34 to 71% of their depth). HSE06's gaps of GaN and AlN are 8% too narrow, and the other hybrids' 5 to 16% too wide. Oxides' gaps may be further off.", "relaxation_energies": "Missed. 20 were too large by 0.17 eV on average (53% of the measured mean), as an offset and not a factor, and the other hybrids' were larger still. In GaN about 0.07 eV of that comes from how the measured ones are defined. Changes within a host were good to 28%, and those over 0.1 eV had the right sign in 96% of pairs. Ten phonon energies were 37% too low, largely as they leave out the ions beyond the cell.", "light": "Missed. All 16 energies were too low, by 0.45 eV on average (17%; DD-r²SCAN's missed by 12% and HISS's by 11%) and by up to 1.3 in ZnO, though changes over 0.2 eV within a host all had the right sign. Ten widths in GaN were within 11% on average, but their order was unreliable.", "cross_sections": "Missed badly. 30 of 44 got a value. The 16 that release under three times their relaxation energy were off by a median factor of 10, and by up to 10⁵. The other 14 were off by a median factor of about 6,000, and by up to 10¹⁰ or more, nearly all too low, as were all 7 at attractive centres.", "barriers": "Missed. The cross-sections' own had a value for only 11, which missed by 0.02 eV on average, or as much as their size. Of the 16 classical barriers on the curves, 8 were under 0.1 eV, and the rest were 0.12 to 2.3 eV. So a high barrier or a small cross-section here doesn't show that the real capture is slow."}, "known_error": "A random sample, of 69 levels of 25 defects, was repeated in HSE06 in a cell about twice as large, at one k-point. In gaps over 2 eV the levels moved by 0.3% of the gap on average, the relaxation energies by 1.5% of their mean and the barriers by 5% of theirs. In narrower gaps those were 1.3%, 7% and 27%, the last mostly in a few cases. Cross-sections typically moved under twofold, but at worst by over 10⁵ (in Ge). By the later, fuller set of those repeats, about one in nine distances between the minima, and one in seven Huang–Rhys factors, moved by 10% or more. Searching 26 crossings in all coordinates changed their barriers by about 20% of their mean, and lowered 5 by over 0.1 eV. In a small cell, VASP's HSE06 repeated 172 sums of the two relaxation energies to 0.3% of their mean in the wider gaps, and to 0.5% in the narrower. In one more it ended in another electronic state, and was 55% higher. A barrier that rests on an extended curve is rough. Searching 61 defects again, with three times the random moves, found a lower state at 7 of their 183 stable charges (4%).", "definitions": "Q is the mass-weighted distance along the straight line from the higher charge's minimum (x = 0) to the lower's (x = 1). A charge's relaxation energy is its energy at the other's structure above its own minimum. Its phonon energy is from the cell's curvature along Q about that minimum, and its Huang–Rhys factor counts the phonons in its relaxation. A barrier on the curves is the least classical energy at which the two states meet, with the carrier at its band's edge. Tunnelling or a crossing off the line can make a real activation energy far lower, and a repulsive centre's field adds to it. Marcus's is (released − λ)²/4λ, for the mean relaxation energy λ, where the two are within twofold. A capture is inverted if it releases more than the final charge's relaxation energy. Light's energies are vertical ones, between the level and that band's edge. They're given where they lie in the gap and both charges keep the carrier on the defect, and don't show that it glows. A width is at half height, for a Gaussian. It takes one vibration along the line for all those in the cell, and so is narrower than they would give wherever soft and stiff ones both take part. A cross-section is for direct capture by many phonons alone, into one final structure, and is the coefficient over √(3kT/m), with the density-of-states mass. It leaves out capture through excited or hydrogen-like states, other vibrations, Auger capture and light, so a real one can be far larger. The carrier is taken to be in its band, though many oxides trap holes by themselves. A host's atom between the sites, with an empty site beside it, has sometimes just swung aside by about 1 Å, with its bonds whole. A small v is a vacancy.", "notes_with_values_in_HSE06_unless_they_name_another_method": ["In this host HSE06 traps a hole with no defect, about 0.11 eV from its band's edge. So a defect binds one only by as much as its level is deeper than that.", "Some of these results are doubtful; see the notes after them."], "band_gap_eV": {"HSE06": 5.72, "DD-r²SCAN": 6.58, "HISS": 6.58, "r²SCAN": 4.59}, "level_above_valence_band_eV": {"HSE06": 3.56, "DD-r²SCAN": 3.92, "HISS": 4.21, "r²SCAN": 2.61}, "distance_between_the_minima_u½Å": {"HSE06": 4.31, "DD-r²SCAN": 4.28, "HISS": 4.25, "r²SCAN": 4.42}, "longest_move_of_an_atom_Å": {"HSE06": 0.59, "DD-r²SCAN": 0.6, "HISS": 0.61, "r²SCAN": 0.6}, "part_of_each_relaxation_energy_from_ions_beyond_the_cell_eV": 0.28, "states": [{"charge": 1, "net_spin_μB": 0, "structure_in_HSE06": "One N lies 0.68 Å from a 4-fold site of O, with 1 S at 1.72 Å, 3 Hf at 2.15 to 2.25 Å and 4 O at 2.54 to 2.78 Å. One S lies between the sites, with 1 N at 1.72 Å, 5 Hf at 2.50 to 2.96 Å and 6 O at 2.56 to 2.87 Å. A 3-fold site of O is empty, 2.31 Å from the N and 1.03 Å from the S. Those two atoms are 1.72 Å apart. Only an atom's twelve nearest neighbours are counted, and others may be as near as the last.", "relaxation_energy_eV": {"HSE06": 2.62, "DD-r²SCAN": 2.7, "HISS": 2.93, "r²SCAN": 2.3}, "phonon_energy_meV": {"HSE06": 54, "DD-r²SCAN": 55, "HISS": 58, "r²SCAN": 52}, "Huang_Rhys_factor": {"HSE06": 47.0, "DD-r²SCAN": 47.0, "HISS": 49.0, "r²SCAN": 42.0}}, {"charge": 0, "net_spin_μB": 1, "structure_in_HSE06": "One N lies on a 4-fold site of O, with 4 Hf at 2.14 to 2.32 Å, 1 S at 2.49 Å and 4 O at 2.60 to 2.71 Å. One S lies 0.84 Å from a 3-fold site of O, with 5 Hf at 2.43 to 3.06 Å, 1 N at 2.49 Å and 6 O at 2.62 to 2.90 Å. Those two atoms are 2.49 Å apart. Only an atom's twelve nearest neighbours are counted, and others may be as near as the last.", "relaxation_is_a_rough_one_from_an_extended_curve_in": "r²SCAN", "relaxation_energy_eV": {"HSE06": 2.15, "DD-r²SCAN": 2.33, "HISS": 2.36, "r²SCAN": 2.29}, "phonon_energy_meV": {"HSE06": 35, "DD-r²SCAN": 36, "HISS": 37, "r²SCAN": 34}, "Huang_Rhys_factor": {"HSE06": 57.0, "DD-r²SCAN": 61.0, "HISS": 60.0, "r²SCAN": 63.0}}], "electron_capture": {"reaction": "N_O–S_O(+1) + e⁻ → N_O–S_O(0)", "centre": "attractive", "energy_released_eV": {"HSE06": 2.16, "DD-r²SCAN": 2.66, "HISS": 2.37, "r²SCAN": 1.97}, "barrier_rests_on_an_extended_curve_in": "HSE06, DD-r²SCAN, HISS and r²SCAN", "barrier_on_the_curves_eV": {"HSE06": 0.01, "DD-r²SCAN": 0.0, "HISS": 0.0, "r²SCAN": 0.02}, "Marcus's_barrier_eV": {"HSE06": 0.01, "DD-r²SCAN": 0.0, "HISS": 0.01, "r²SCAN": 0.01}, "emitted_light_eV": {"DD-r²SCAN": 0.33}, "absorbed_light_that_frees_the_carrier_eV": {"HSE06": 4.78, "DD-r²SCAN": 5.36, "HISS": 5.29, "r²SCAN": 4.27}, "direct_multiphonon_cross_section_at_300_K_cm²": {"HSE06": 1.3e-14, "DD-r²SCAN": 1.3e-14, "HISS": 1.4e-14, "r²SCAN": 9.2e-15}, "its_range_among_the_hybrids_in_decades": 0.0, "in_HSE06": {"coupling_eV_per_u½Å": 0.0059, "coupling_taken_at": "N_O–S_O(0)", "Sommerfeld_factor_at_300_K": 10.0, "coefficient_at_300_K_cm³_per_s": 1.3e-07, "cross_section_cm²": {"150 K": 2.9e-14, "450 K": 8.1e-15}, "its_activation_energy_near_300_K_eV": -0.03}}, "hole_capture": {"reaction": "N_O–S_O(0) + h⁺ → N_O–S_O(+1)", "centre": "neutral", "energy_released_eV": {"HSE06": 3.56, "DD-r²SCAN": 3.92, "HISS": 4.21, "r²SCAN": 2.61}, "barrier_on_the_curves_eV": {"HSE06": 0.23, "DD-r²SCAN": 0.41, "HISS": 0.38, "r²SCAN": 0.03}, "Marcus's_barrier_eV": {"HSE06": 0.14, "DD-r²SCAN": 0.2, "HISS": 0.23, "r²SCAN": 0.01}, "emitted_light_eV": {"HSE06": 0.94, "DD-r²SCAN": 1.22, "HISS": 1.28, "r²SCAN": 0.31}, "its_width_at_0_K_eV": {"HSE06": 0.56, "DD-r²SCAN": 0.58, "HISS": 0.61}, "absorbed_light_that_frees_the_carrier_eV": {"HSE06": 5.72, "DD-r²SCAN": 6.25, "HISS": 6.57}, "doubts_on_the_cross_section": "In r²SCAN the curves cross close to the minimum at which the coupling was taken, where a coupling that is linear in the move vanishes, so the cross-section may be off tenfold or more, mostly by being too small. With the coupling at N_O–S_O(+1) instead, HSE06 gives 4.1e-17 cm², though that coupling may be another orbital's.", "direct_multiphonon_cross_section_at_300_K_cm²": {"HSE06": 3.7e-21, "DD-r²SCAN": 1.9e-22, "HISS": 2.4e-22, "r²SCAN": 1.2e-19}, "its_range_among_the_hybrids_in_decades": 1.3, "in_HSE06": {"coupling_eV_per_u½Å": 0.0007, "coupling_taken_at": "N_O–S_O(0)", "Sommerfeld_factor_at_300_K": 1.0, "coefficient_at_300_K_cm³_per_s": 2.5e-14, "cross_section_cm²": {"150 K": 1.6e-21, "450 K": 8.6e-21}, "its_activation_energy_near_300_K_eV": 0.05}}, "agreement_between_methods": {"the_level_lies": {"in the gap's upper half": "HSE06, DD-r²SCAN, HISS and r²SCAN"}, "the_lower_barrier_on_the_curves_is": {"the electron's": "HSE06, DD-r²SCAN and HISS", "neither, within 0.05 eV or both too high": "r²SCAN"}, "the_electron's_capture_is": {"inverted": "HSE06, DD-r²SCAN and HISS", "not inverted": "r²SCAN"}, "the_hole's_capture_is": {"inverted": "HSE06, DD-r²SCAN, HISS and r²SCAN"}, "range_of_λ_among_the_hybrids_as_percent_of_its_mean": 10}, "atoms_in_HSE06": {"orbital_that_takes_the_carrier": "By Löwdin's projections at x = 0.4 and one k-point, which can make like atoms differ, it has 34% on S1 (mostly p), 30% on N1 (mostly p) and 6% on Hf6 (mostly d), and 2% on the half of the atoms that is furthest from the defect.", "bonds_and_near_distances_that_change_most_Å_from_+1_to_0": ["N1–S1 1.721 → 2.486", "Hf6–N1 3.060 → 2.324", "Hf2–S1 3.069 → 3.272", "Hf8–O9 2.383 → 2.233", "Hf3–S1 2.956 → 3.063", "Hf7–O8 2.157 → 2.051"], "columns": "atom | place at x = 0, in Å from the defect's middle | move to x = 1, in Å | moments at x = 0 and 1, in μB | Bader charges likewise", "nearest_atoms": ["N1 | 0.77 0.98 0.42 | 0.34 0.35 0.34 | 0.00 0.39 | -1.52 -1.55", "S1 | -0.15 -0.14 -0.51 | -0.12 -0.18 0.03 | 0.00 0.34 | -0.34 -0.92", "Hf1 | 0.12 -0.17 2.12 | 0.01 0.06 -0.05 | 0.00 0.02 | 2.69 2.68", "Hf2 | 0.47 2.86 -0.67 | 0.04 -0.01 0.05 | 0.00 0.01 | 2.73 2.73", "Hf3 | 2.77 0.23 -0.27 | -0.04 0.01 0.07 | 0.00 0.01 | 2.74 2.73", "Hf4 | 0.71 -2.51 -0.67 | 0.01 -0.03 -0.02 | 0.00 0.02 | 2.69 2.68", "Hf5 | -2.58 0.36 -0.19 | 0.00 0.01 0.00 | 0.00 0.02 | 2.68 2.67", "O1 | 1.61 -1.42 1.04 | 0.05 0.02 -0.01 | 0.00 0.00 | -1.40 -1.40", "O2 | 1.71 1.31 -1.92 | -0.03 -0.01 0.05 | 0.00 0.00 | -1.40 -1.40", "O3 | -1.69 0.81 1.72 | 0.00 0.03 0.01 | 0.00 0.01 | -1.36 -1.36", "O4 | -1.45 2.04 -0.81 | 0.04 -0.03 0.00 | 0.00 0.00 | -1.35 -1.35", "O5 | -1.17 -3.30 -0.80 | 0.02 -0.05 -0.05 | 0.00 0.01 | -1.37 -1.37", "O6 | -0.09 -1.87 -2.61 | 0.04 -0.05 -0.07 | 0.00 0.02 | -1.36 -1.35", "O7 | -1.05 -1.74 2.64 | 0.01 0.02 -0.01 | 0.00 0.00 | -1.36 -1.37", "O8 | 3.35 0.90 1.66 | 0.15 -0.01 0.05 | 0.00 0.01 | -1.38 -1.36", "O9 | 1.64 3.69 1.00 | 0.04 0.18 0.01 | 0.00 0.02 | -1.42 -1.40", "Hf6 | 2.41 2.47 2.53 | -0.08 -0.07 -0.10 | 0.00 0.06 | 2.76 2.74", "Hf7 | 5.19 -0.18 1.98 | 0.03 -0.01 0.00 | 0.00 0.00 | 2.78 2.77", "Hf8 | 2.78 5.41 -0.19 | -0.01 0.00 0.01 | 0.00 0.00 | 2.77 2.77"]}, "curves_in_HSE06": {"columns": "x | Q in u½Å | the cell's energy in eV above its own minimum, of N_O–S_O(+1) | of N_O–S_O(0). Brackets mark a point that the curve leaves out, as one charge's electrons are changing their state there or before it, and a dash one that wasn't obtained.", "points": ["-0.47 | -2.03 | 2.669 | –", "-0.38 | -1.62 | 1.456 | –", "-0.27 | -1.16 | 0.636 | –", "-0.18 | -0.79 | 0.258 | (2.307)", "0.00 | 0.00 | 0.000 | (1.870)", "0.20 | 0.86 | 0.189 | 1.350", "0.40 | 1.72 | 0.610 | 0.814", "0.60 | 2.59 | 1.138 | 0.379", "0.80 | 3.45 | 1.717 | 0.099", "1.00 | 4.31 | 2.337 | 0.000", "1.24 | 5.35 | 3.174 | 0.171", "1.44 | 6.22 | 4.033 | 0.651", "1.62 | 6.97 | 5.050 | 1.466", "1.78 | 7.65 | (6.347) | 2.679"]}, "repeats": {"HSE06_in_96_sites_at_one_k_point": {"level_above_valence_band_eV": 3.54, "distance_u½Å": 4.31, "relaxation_energies_eV": [2.62, 2.13], "barriers_eV": {"electron": 0.0, "hole": 0.22}}, "HSE06_in_288_sites_at_one_k_point": {"level_above_valence_band_eV": 3.56, "distance_u½Å": 4.45, "relaxation_energies_eV": [2.62, 2.15], "barriers_eV": {"electron": 0.01, "hole": 0.24}, "cross_sections_at_300_K_cm²": {"electron": 2.2e-14, "hole": 4.8e-18}}}, "host_crystal": {"primitive_cell_Å": ["5.1136 0.0000 -0.0068", "0.0000 5.1816 0.0000", "-0.8647 0.0000 5.2237"], "supercell_matrix": [[-1, 2, -1], [1, 2, 1], [2, -1, -1]], "nearest_image_Å": 12.4, "means_over_directions_in_r²SCAN": {"optical_permittivity": 4.55, "static_permittivity": 17.6, "mean_longitudinal_optical_phonon_meV": 83}, "masses_of_one_band_and_valley_in_HSE06": {"electron": {"density_of_states": 1.6, "harmonic_mean": 1.3}, "hole": {"density_of_states": 3.1, "harmonic_mean": 2.7}}}, "notes_on_the_results": {"notes_with_values_in_HSE06_unless_they_name_another_method": ["This N_O–S_O(+1) lies 0.19 eV above the lowest that was found at that charge, which lies on site 2 of O's 2 kinds (3 Hf at a mean 2.08 Å in the crystal) and site 2 of O's 2 kinds (3 Hf at a mean 2.08 Å in the crystal). The level between the two charges' lowest states, which needs a change of site, is at 3.76 eV from the valence band's edge.", "In N_O–S_O(+1), S has left its site.", "N_O–S_O(0) is never the lowest charge (a negative U), by at least 0.82 eV: +1 and -1 are equal at 2.93 eV from the valence band's edge, though their lowest states and its own aren't all on one kind of site.", "In HSE06, DD-r²SCAN and HISS the carrier changes its orbital on the defect between the minima. The curves keep to one orbital, so barriers beyond that change are less sure.", "In HISS an atom moves by over 0.6 Å, so one straight vibration describes the change only roughly."]}, "run_times": ["HSE06 relaxation and search for lower electronic states in our DFT code, 4 runs (144 atoms): 29 to 45 s each on one H100.", "HSE06 in our DFT code: both charges' relaxations, the points of both curves, and the searches for lower electronic states, 3 runs (96 to 288 atoms): 150 to 908 s each on one H100.", "HSE06 relaxation of the perfect supercell, and band edges in the primitive cell, in our DFT code, 3 runs (96 to 288 atoms): 12 to 42 s each on one H200.", "HSE06 electron–phonon couplings with the band edges in our DFT code, 2 runs (144 to 288 atoms): 168 to 716 s each on one H100.", "DD-r²SCAN in our DFT code: both charges' relaxations, the points of both curves, and the searches for lower electronic states (144 atoms): 312 s on one H100.", "DD-r²SCAN relaxation of the perfect supercell, and band edges in the primitive cell, in our DFT code (144 atoms): 17 s on one H200.", "HISS in our DFT code: both charges' relaxations, the points of both curves, and the searches for lower electronic states (144 atoms): 410 s on one H100.", "HISS relaxation of the perfect supercell, and band edges in the primitive cell, in our DFT code (144 atoms): 49 s on one H200.", "r²SCAN in our DFT code: both charges' relaxations, the points of both curves, and the searches for lower electronic states (144 atoms): 1,505 s on 32 vCPUs (AMD EPYC 9755).", "r²SCAN relaxation of the perfect supercell, and band edges in the primitive cell, in our DFT code (144 atoms): 20 s on 32 vCPUs (AMD EPYC).", "two points in the RPA on HSE06's orbitals in our DFT code, in the small cell, 2 runs (96 atoms): 310 to 2,104 s each on one H100."]}